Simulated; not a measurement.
{"formula": "Ti2NbAs2", "space_group": "P4/mbm", "property": "plasma frequency and Fermi velocity", "method": {"name": "r²SCAN", "program": "The DFT code and BoltzTraP2 26.3.1", "known_error": "In our tests on 28 metals, its plasma frequencies missed the measured ones by 13% in the median and were mostly too high, most of all in the magnets Fe and FeSn, at 1.7 and 2.6 times the measured."}, "notes": ["BoltzTraP2 interpolated the bands from 140 irreducible k-points. The sums over the Fermi surface are at 300 K, without spin–orbit coupling. The plasma frequency is Drude's, unscreened. All electrons are taken to have one mean free path λ, which isn't calculated. Correlations that make electrons heavier are left out."], "values": {"plasma_frequency_eV": 3.58, "rms_fermi_velocity_1e5_m_per_s": 3.71, "resistivity_times_mean_free_path_1e-16_ohm_m2": 15.7, "lowest_plasma_frequency_eV": 2.82, "highest_plasma_frequency_eV": 3.91, "resistivity_times_mean_free_path_along_best_axis_1e-16_ohm_m2": 14.0, "resistivity_times_mean_free_path_along_worst_axis_1e-16_ohm_m2": 20.8}, "structure": {"cell": {"a": 6.87, "c": 3.446}, "sites": [["Ti", "4g", 0.1515, 0.6515, 0], ["Nb", "2b", 0, 0, 0.5], ["As", "4h", 0.3536, 0.8536, 0.5]], "relaxed_in": "r²SCAN", "starting_structure": "a calculated one from the Alexandria database"}, "ground_state": {"method": "r²SCAN", "program": "dft", "energy_above_hull_meV_per_atom": 83, "magnetic_order": "none"}, "notes_on_the_results": {"notes": ["The plasma frequency is 3.91 eV in the ab plane and 2.82 along c, with a root mean square of 3.58. On their own k-mesh, these sums have 0.58 states per eV and atom at the Fermi level.", "The resistivity times λ is 14.0 × 10⁻¹⁶ Ω m² in the ab plane and 20.8 along c, with a harmonic mean of 15.7."]}, "run_times": {"this_property": ["r²SCAN single point with band energies (10 atoms, 256 k-points, bands at 60 k-points): 36 s on 4 vCPUs (Intel Xeon).", "r²SCAN single point with band energies, 2 runs (10 atoms, 256 k-points): 6 s (bands at 140 k-points) and 20 s (bands at 320 k-points) on 16 vCPUs.", "BoltzTraP2, band interpolation and Boltzmann transport, 2 runs (10 atoms, 8 bands): 3 s (60 irreducible k-points) and 3 s (140 irreducible k-points) on 4 vCPUs (AMD EPYC).", "Together these used 9.7 vCPU-minutes."]}}